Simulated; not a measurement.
{"step": "cyclo[C(C(CH)(CH3))CCHC(CH3)(O)CHCH]* → cyclo[C(C(C)(CH3))CCHC(CH3)(O)CHCH]* + H*", "face": "Ru(10-11)", "about": "Part of a network of reactions for the thermal atomic layer deposition of Ru on itself. The slab was cut from the crystal at rev-vdW-DF2's lattice (a = 2.711, c = 4.276 Å), and is 6.5 Å thick, with its lowest 50% of atoms held. In rev-vdW-DF2 its surface energy is 10% above that of the lowest face that was tried, (0001). In rev-vdW-DF2's tests of this slab with Cl, CO and an adatom, a finer k-mesh than the energies' moved an energy of adsorption by up to 0.02 eV (1.0%), a wider cell (where the site was the same) by 0.008 eV (0.4%), and more held layers by 0.09 eV (4.8%), where the percentages are of those energies' mean size.", "method": "Plane-wave PAW DFT in our DFT code. rev-vdW-DF2 made the structures and vibrations, from starts that learned potentials proposed, and r²SCAN+rVV10, optB88-vdW and RPBE are single points on those structures. optB88-vdW is close kin to rev-vdW-DF2, so their agreement shows little, and RPBE has no dispersion, so it binds large fragments too weakly. A star marks what is adsorbed. Each fragment is alone in its cell on a clean face, where a film that grows is crowded and rough. Energies are electronic, with no zero-point energy unless they say so. The slab is Ru96, with its lowest 48 atoms held, in a cell of 1.59 nm² by 25 Å, with a dipole correction. Its k-mesh is 2×2 shifted for structures and 2×2 shifted for energies, which are extrapolated from a Gaussian smearing of 0.2 eV. Each energy had a search for lower electronic states. rev-vdW-DF2's also tested for a magnet, and the other methods have spin only where it found one. Wavenumbers are with the slab held still, so by the reduced mass the stretch of a bond to one of its atoms is too low, by up to about half where that atom is much the lighter. Reactants and products are each at their lowest found, and apart, from runs that aren't among those timed here. Atoms count as bonded within 1.22 times the sum of their covalent radii plus 0.1 Å, and hollows of different stacking aren't told apart.", "search": "The learned potential PET-MAD began 18 scans and 40 guesses with the bonds half made, and refined the lowest, which it also tried at 24 other places. Another learned potential climbed from 32 copies of the lowest tops. DFT tried 3 of the lowest paths, and a lower one may exist. Moves between sites and conformers are taken to be faster than the step. One calculator jumped between all these structures, which is the likely cause of any warning on its trajectory's energy.", "known_errors": ["Against 15 barriers of small molecules on Ru, Rh, Ir and NiAl, derived from measurements (three are those of functionals that match molecular beams, one of them RPBE), the mean absolute error was 0.41 eV (46% of the mean size) in rev-vdW-DF2, 0.50 (55%) in r²SCAN+rVV10, 0.35 (39%) in optB88-vdW and 0.16 (18%) in RPBE. On average rev-vdW-DF2 put the 7 from the gas 0.56 eV (77%) too low, the 5 splittings on the surface 0.29 eV (31%) too low and the 3 recombinations 0.28 eV (22%) too high. In rev-vdW-DF2, 29 differences between them of over 0.2 eV (0.87 on average) were 58% off, and 86% had the right sign. So rev-vdW-DF2 missed our pass mark (0.2 eV and 25%, with differences under 50% off and 85% right in sign). RPBE met it. Trends between faces are barely tested. No measured case had a halogen, a precursor or a large ligand, or was on Mo or a silicide.", "A random 162 steps were searched again on PET-MAD alone, about three times as hard and from another seed. In rev-vdW-DF2 its top was over 0.1 eV lower (about 14% of a typical barrier) in 24, and that much higher in 11. Only 10 of the lower ones were converged saddles that lead to the products, and those were at most 0.5 eV lower.", "As a test of the program alone, VASP made r²SCAN+rVV10 single points on the same structures for 1099 steps of smaller fragments without spin. Its barriers differed from our DFT code's by a mean 0.004 eV (0.6% of their mean size), and by at most 0.03."], "outcome": "The top is a saddle that was converged on DFT's forces, with a negative curvature along its mode. DFT relaxations from its two sides gave the structures before and after it. Those could stop at 0.05 eV/Å, so either may be a shelf and no true minimum.", "top_above_the_reactants_eV": {"rev-vdW-DF2": 0.58, "r²SCAN+rVV10": 0.57, "optB88-vdW": 0.64, "RPBE": 0.63, "range": "0.07 eV, 12% of their mean size (0.07 eV without RPBE)"}, "reaction_energy_eV": {"rev-vdW-DF2": -0.19, "r²SCAN+rVV10": -0.29, "optB88-vdW": -0.12, "RPBE": -0.05, "range": "0.24 eV, 148% of their mean size (0.17 eV without RPBE)", "signs": "agree"}, "rates": {"about": "By transition-state theory, at kT/h over the highest in free energy of the top and the two sides, with no tunnelling, diffusion or count of equivalent paths. Where two fragments meet, a constant is per site, and is to be multiplied by both coverages. The adsorbate's atoms vibrate harmonically on a rigid slab, with imaginary modes and those under 50 cm⁻¹ raised to that, which understates the entropy of what is loosely bound.", "°C": [200, 300, 400], "forward": {"rev-vdW-DF2_zero_point_change_to_the_top_eV": -0.14, "rev-vdW-DF2_prefactor_over_the_top_at_300_°C_per_s": "1.1e+13", "log10_rate_constant_per_s": {"rev-vdW-DF2": [8.2, 9.1, 9.7], "r²SCAN+rVV10": [8.3, 9.2, 9.8], "optB88-vdW": [7.6, 8.6, 9.3], "RPBE": [7.7, 8.7, 9.4], "range": [0.7, 0.6, 0.5], "range_without_RPBE": [0.7, 0.6, 0.5]}}, "backward": {"rev-vdW-DF2_zero_point_change_to_the_top_eV": -0.03, "rev-vdW-DF2_prefactor_over_the_top_at_300_°C_per_s": "8.7e+12", "log10_rate_constant_per_s": {"rev-vdW-DF2": [4.9, 6.4, 7.4], "r²SCAN+rVV10": [4.0, 5.6, 6.7], "optB88-vdW": [5.1, 6.5, 7.5], "RPBE": [6.0, 7.2, 8.1], "range": [2.0, 1.6, 1.4], "range_without_RPBE": [1.1, 0.9, 0.8]}}}, "in_rev-vdW-DF2": {"apart": {"cyclo[C(C(CH)(CH3))CCHC(CH3)(O)CHCH]*": "C to 3 Ru; C to 1 Ru (×4); C to 2 Ru (×2); O to 2 Ru", "cyclo[C(C(C)(CH3))CCHC(CH3)(O)CHCH]*": "C to 4 Ru; C to 1 Ru (×5); C to 2 Ru; O to 2 Ru", "H*": "H to 3 Ru"}, "along_the_path": {"before": {"eV_against_the_top_on_the_structures_mesh": -0.59, "parting_C1–H2_Å": 1.12, "bonded": "C to 3 Ru; C to 1 Ru (×4); C to 2 Ru (×2); O to 2 Ru"}, "top": {"eV_against_the_top_on_the_structures_mesh": 0.0, "parting_C1–H2_Å": 1.66, "bonded": "C to 3 Ru; H to 1 Ru; C to 1 Ru (×4); C to 2 Ru (×2); O to 2 Ru"}, "after": {"eV_against_the_top_on_the_structures_mesh": -0.53, "parting_C1–H2_Å": 2.66, "bonded": "C to 3 Ru; H to 2 Ru; C to 1 Ru (×4); C to 2 Ru (×2); O to 2 Ru"}}, "at_the_top": {"bonds_to_the_slab_Å": {"C1–Ru(s)": [2.0, 2.03, 2.11], "H2–Ru(s)": [1.68], "C3–Ru(s)": [2.15], "C8–Ru(s)": [2.48, 2.52], "C9–Ru(s)": [2.05, 2.13], "C10–Ru(s)": [2.15], "O17–Ru(s)": [2.08, 2.12], "C18–Ru(s)": [2.21], "C20–Ru(s)": [2.22]}, "own_bonds_Å": {"C1–C3": 1.45, "C3–C4": 1.5, "C3–C8": 1.48, "C8–C9": 1.48, "C9–C10": 1.43, "C10–C12": 1.52, "C12–C13": 1.52, "C12–O17": 1.48, "C12–C18": 1.53, "C8–C20": 1.44, "C18–C20": 1.47}, "bader_charge_e": -1.47, "bader_charges_e": {"C1": -0.41, "C3": -0.06, "C4": 0.04, "C8": -0.08, "C9": -0.26, "C10": -0.13, "C12": 0.43, "C13": 0.02, "O17": -0.92, "C18": -0.14, "C20": -0.12}, "work_function_eV": {"clean": 5.2, "with_it": 4.47}, "d_band_centre_of_the_bonded_atoms_when_clean_eV": -1.38, "largest_move_of_a_slab_atom_Å": 0.19, "wavenumbers_cm-1": "859i 117 142 155 174 198 215 227 250 279 303 311 329 386 409 426 452 493 499 527 563 570 576 611 629 685 722 780 794 813 862 910 937 950 998 1009 1026 1034 1097 1144 1198 1206 1253 1278 1305 1341 1347 1354 1377 1419 1423 1425 1435 1753 2916 2939 2974 2981 2993 3009 3015 3020 3044", "structure_Å": "C1 0.00 0.00 1.31; H2 -1.13 1.20 1.53; C3 1.22 0.16 2.08; C4 1.51 1.18 3.14; H5 1.25 0.78 4.13; H6 2.58 1.46 3.15; H7 0.92 2.10 2.96; C8 2.06 -1.03 1.82; C9 1.23 -2.19 1.43; C10 1.61 -3.51 1.83; H11 0.84 -4.23 2.13; C12 2.99 -3.78 2.41; C13 2.96 -4.17 3.88; H14 2.31 -5.04 4.02; H15 2.56 -3.33 4.48; H16 3.97 -4.41 4.24; O17 3.61 -4.90 1.65; C18 3.96 -2.64 2.07; H19 4.91 -2.74 2.61; C20 3.46 -1.25 2.01; H21 4.07 -0.47 2.47; Ru(s) -1.10 0.92 -0.12; Ru(s) -0.28 -1.61 0.17; Ru(s) 1.54 0.57 -0.01; Ru(s) 3.55 -1.16 -0.21; Ru(s) 1.76 -3.31 -0.31; Ru(s) 4.46 -3.65 0.17; Ru(s) 2.64 -5.80 0.05"}}, "notes": ["Whatever has over nine atoms other than H is in a wider cell than the rest. Each energy is taken against its own cell's clean slab."], "run_times": ["a search for a fragment's poses with the learned potential PET-MAD (117 atoms): 980 s on 16 vCPUs (Intel Xeon).", "a search for a step's saddles with the learned potential PET-MAD (117 atoms): 600 s on 16 vCPUs (AMD EPYC).", "rev-vdW-DF2 search for a saddle and its ends in our DFT code, with the learned potential PET-MAD choosing the steps, 2 runs (117 atoms): 863 to 3,287 s each on 16 vCPUs (AMD EPYC, Intel Xeon).", "rev-vdW-DF2 relaxation of a slab in our DFT code (96 atoms): 107 s on 16 vCPUs (Intel Xeon).", "rev-vdW-DF2 single point on a slab in our DFT code, with a search for lower electronic states, 3 runs (96 to 117 atoms): 45 to 708 s each on 16 vCPUs (AMD EPYC, Intel Xeon).", "r²SCAN+rVV10 single point on a slab in our DFT code, with a search for lower electronic states, 2 runs (96 to 117 atoms): 422 to 474 s each on 16 vCPUs (AMD EPYC, Intel Xeon).", "optB88-vdW single point on a slab in our DFT code, with a search for lower electronic states, 2 runs (96 to 117 atoms): 58 to 219 s each on 16 vCPUs (AMD EPYC, Intel Xeon).", "RPBE single point on a slab in our DFT code, with a search for lower electronic states, 2 runs (96 to 117 atoms): 39 to 121 s each on 16 vCPUs (AMD EPYC, Intel Xeon).", "searches for saddles and their ends with a learned potential, and not DFT (117 atoms): 19 s on one shared H100.", "rev-vdW-DF2 force constants of an adsorbate by finite differences in our DFT code, 4 runs (117 atoms): 996 to 2,089 s each on 16 vCPUs (AMD EPYC, Intel Xeon)."]}